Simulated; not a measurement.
{"subject": "A step of wet etching: the Si–Cl bond of Si(OSiH₃)(OH)₂–Cl, attacked in water by HF, with 3 further water molecules", "context": "The cluster is a free molecule that stands for one site of SiO₂ with leftover Cl, with no lattice to hold it. The etchant is met in dilute HF. Clusters and etchants are crossed systematically, so this needn't be a workable etch, and one step's rate isn't a film's etch rate.", "cluster_smiles": "O[Si:1](O)(O[SiH3])[Cl:2]", "etchant_smiles": "[FH:3]", "numbered_atoms": "1 is the centre, 2 leaves it, and 3 or an atom like it attacks. Protons on N, O, S and halogens are free to move, so the names are of the starting forms.", "total_charge": 0, "method": {"search": "A learned potential (OrbMol-v2), with a correction for the solvent that we fitted to DFT, searched at random for the complexes, intermediates and saddles, with protons passing directly or by way of the other molecules. It kept only paths on which the named etchant breaks the named bond, though a water may bind the centre too, and which leave the cluster's other bonds whole. So an attack by another of the molecules, on another bond or on a capping group may be faster. Most of that search ran on a quicker network that we taught to copy the potential, which then refined the lowest. All structures are closed shells, so no path by way of radicals, or of the solid's own electrons and holes, was searched.", "structures_and_vibrations": "B3LYP-D4 in PySCF, in a C-PCM continuum of water with SMD's radii (but at least 2 Å for metals), then converged the lowest candidates, followed each saddle downhill to both its ends by relaxations in short steps, and gave the vibrations, by differences of its forces. Its basis is def2-SVP on H to F, and def2-TZVP on heavier atoms without the main groups' f functions, with diffuse functions on N, chalcogens and halogens. Every structure, vibration and energy here is from DFT or beyond. ", "energies": "Final energies are single points by PySCF, in the def2-TZVPD basis with density fitting, in SMD's continuum of water at 25 °C, with SMD18's radii for Br and I and at least 2 Å for each metal. Elements past Kr have def2's scalar-relativistic core potentials, and there is no other relativity, no spin–orbit coupling and no counterpoise correction. The second continuum is C-PCM, with 1.2 times the van der Waals radii (1.32 Å for H, and at least 2.4 Å for metals) and no surface tensions. The values in a vacuum are on the same structures. There most ions with two or more negative charges don't bind their last electrons, which only the basis holds in. CCSD(T) is a composite estimate of its basis limit in a vacuum, with ωB97M-V's solvation energy added: Hartree–Fock in quadruple zeta, MP2's correlation extrapolated from triple and quadruple zeta (both by PySCF), and Psi4's DLPNO-CCSD(T) less its local MP2 in triple zeta, with its normal cut-offs, but for a tight one on pairs and looser ones on triples. The bases are jun-cc-pV(n+d)Z for H, B to F and Al to Cl, cc-pwCVnZ for the d block, and aug-cc-pwCVnZ less its highest diffuse shell for the heavier p block, with core potentials from Cu on. The d block's outer cores and the heavier p block's d shells are correlated, and other cores are frozen. On 14 small reactions of ours, the local approximation was 0.014 eV (0.6% of their mean size) from canonical CCSD(T) on average, and at most 0.04 eV (3%), and bound every complex a little too weakly.", "charges_and_bond_orders": "Charges, Wiberg's bond orders (both in intrinsic atomic orbitals) and frontier levels are ωB97M-V's in SMD. Atoms are numbered by their lines in that point's own structure, and angles are in degrees.", "free_energies": "A free energy adds to each method's energy the zero-point and thermal terms of a rigid rotor and harmonic oscillator, with Grimme's free-rotor entropy for soft modes, at 1 mol/L. Each state is the lowest arrangement that was found for it, with no symmetry number or entropy of conformers, so values are for one bond. Changes of conformer and of hydrogen bonds, the moves of protons away from an intermediate's centre or within the reactants' and products' complexes, and a metal's uptake of water are all taken to be fast.", "barriers_and_rates": "The barrier is the largest rise in free energy along the path, from the separate reactants, their complex, or any intermediate that is reached before that rise's top. B3LYP-D4, with estimated thermal terms, judges which minima off the path are so reached. But where such a minimum seemed deep enough to raise the barrier, and its way in lay within about 30 kJ/mol of that top, ωB97M-V at 25 °C settles it for all methods. Every method's barrier is along the path that is lowest by ωB97M-V, which needn't be its own lowest. Rates are Eyring's, with no tunnelling or recrossing. The continuum is that of pure water at 25 °C at every temperature, which is a rough stand-in for a hot or concentrated bath, and its own entropy is counted in the energy. Bringing molecules together costs a gas's entropy here, so a barrier from the separate reactants probably grows too fast with temperature, by roughly 15 kJ/mol in 100 K, and these rates give no reliable activation energy."}, "known_errors": "These calculations missed their check against measurements, in every method. On 31 measured rates of molecules in water, ωB97M-V's barriers are 13 kJ/mol (17%) off on average, which is over a hundredfold in rate. It orders 49 of 53 clearly different pairs of molecules' rates rightly, but its differences are about as far off as the measured ones are large. Against 19 etch rates of Si, Ge and their compounds, each taken as one site's barrier, it's 27 kJ/mol (30%) off, and orders only 16 of 21 clear pairs rightly, so it doesn't predict selectivities. Its 22 activation energies are 30 kJ/mol (51%) too low on average. No molecule tested an oxidation, fluoride's attack on Si, or any bond of Si or Ge but Si–O, and nothing tested HfO₂, ZrO₂, a low-k film or any III–V compound but AlN. In our own tests, three new searches in place of the one, with an earlier and less thorough way of following them up, moved 102 barriers by 4 kJ/mol (6%) on average, 13 of them by over 10, and by at most 26. Converging and vibrating the structures again in a triple-zeta basis on every atom moved 21 smaller cases' barriers by 1.2 kJ/mol (1.4%) on average, and by at most 4. The forces leave out the grid's response. Adding it, on a finer grid, moved 34 structures' free energies by 0.3 kJ/mol on average (0.4% of a typical barrier), and by at most 3.", "separate_reactants": {"about": "The zero of every level is the cluster alone at 1 mol/L, and the etchant together with its waters at 1 mol/L, each in the continuum.", "cluster": {"centre": "Si2", "centre's_charge": 1.81, "centre's_neighbours": [{"atoms": "Si2–Cl4", "group": "Cl, which leaves", "length_ang": 2.074, "bond_order": 0.83, "charge": -0.38, "hydrogen_bonds_accepted": 0}, {"atoms": "Si2–O1", "group": "OH", "length_ang": 1.623, "bond_order": 0.77, "charge": -0.91, "hydrogen_bonds_accepted": 0, "angle_from_the_leaving_atom": 110}, {"atoms": "Si2–O3", "group": "OH", "length_ang": 1.625, "bond_order": 0.77, "charge": -0.91, "hydrogen_bonds_accepted": 0, "angle_from_the_leaving_atom": 109}, {"atoms": "Si2–O5", "group": "O(Si)", "length_ang": 1.604, "bond_order": 0.75, "charge": -1.02, "hydrogen_bonds_accepted": 0, "angle_from_the_leaving_atom": 108}], "highest_filled_eV": -11.325, "lowest_empty_eV": 0.578}, "etchant_with_its_waters": {"molecules": "HF + 3 H₂O", "highest_filled_eV": -11.694}}, "mechanism": "associative: the centre takes a new group, and the bond breaks afterwards", "lowest_path_found": [{"point": "the reactants' complex", "molecules": "Si₂H₅O₃Cl + HF + 3 H₂O", "free_energy_at_25_C_kJ_per_mol": {"ωB97M-V": 17.1, "PBE0-D3(BJ)": 12.7, "r²SCAN-D4": 10.3, "LC-ωPBE-D3(BJ)": 17.4, "CCSD(T)": 20.3, "ωB97M-V in C-PCM": 18.7}, "energy_without_thermal_terms_by_ωB97M-V_kJ_per_mol": -35.4, "centre": "Si2", "centre's_charge": 1.78, "centre's_neighbours": [{"atoms": "Si2–Cl6", "group": "Cl, which leaves", "length_ang": 2.075, "bond_order": 0.83, "charge": -0.39, "hydrogen_bonds_accepted": 0}, {"atoms": "Si2–O1", "group": "OH", "length_ang": 1.618, "bond_order": 0.79, "charge": -0.93, "hydrogen_bonds_accepted": 0, "angle_from_the_leaving_atom": 111}, {"atoms": "Si2–O3", "group": "OH", "length_ang": 1.626, "bond_order": 0.76, "charge": -0.9, "hydrogen_bonds_accepted": 1, "angle_from_the_leaving_atom": 105}, {"atoms": "Si2–O4", "group": "O(Si)", "length_ang": 1.611, "bond_order": 0.74, "charge": -1.02, "hydrogen_bonds_accepted": 0, "angle_from_the_leaving_atom": 108}], "imaginary_modes_counted_as_real_per_cm": ["7i"]}, {"point": "saddle 1", "what": "Between the two ends of its descents, Si2–F7 forms, H17 moves from O9 to O8 and H19 moves from F7 to O9.", "unstable_mode_per_cm": "213i", "that_mode_mostly_changes": ["Si2–F7", "F7–H19"], "free_energy_at_25_C_kJ_per_mol": {"ωB97M-V": 43.1, "PBE0-D3(BJ)": 45.7, "r²SCAN-D4": 38.4, "LC-ωPBE-D3(BJ)": 45.2, "CCSD(T)": 54.0, "ωB97M-V in C-PCM": 47.7}, "energy_without_thermal_terms_by_ωB97M-V_kJ_per_mol": -15.2, "centre": "Si2", "centre's_charge": 1.77, "centre's_neighbours": [{"atoms": "Si2–Cl6", "group": "Cl, which leaves", "length_ang": 2.13, "bond_order": 0.74, "charge": -0.43, "hydrogen_bonds_accepted": 0}, {"atoms": "Si2–O1", "group": "OH", "length_ang": 1.649, "bond_order": 0.72, "charge": -0.88, "hydrogen_bonds_accepted": 1, "angle_from_the_leaving_atom": 97}, {"atoms": "Si2–O3", "group": "OH", "length_ang": 1.635, "bond_order": 0.77, "charge": -0.9, "hydrogen_bonds_accepted": 0, "angle_from_the_leaving_atom": 98}, {"atoms": "Si2–O4", "group": "O(Si)", "length_ang": 1.621, "bond_order": 0.72, "charge": -1.02, "hydrogen_bonds_accepted": 0, "angle_from_the_leaving_atom": 101}, {"atoms": "Si2–F7", "group": "F", "length_ang": 2.254, "bond_order": 0.18, "charge": -0.62, "hydrogen_bonds_accepted": 1, "angle_from_the_leaving_atom": 176}], "other_changing_bonds": [{"atoms": "F7–H19", "length_ang": 1.25, "bond_order": 0.31}, {"atoms": "O8–H17", "length_ang": 1.511, "bond_order": 0.2}, {"atoms": "O9–H17", "length_ang": 1.036, "bond_order": 0.63}, {"atoms": "O9–H19", "length_ang": 1.115, "bond_order": 0.51}]}, {"point": "intermediate 1", "what": "an adduct", "molecules": "Si₂H₅O₃ClF⁻ + H₃O⁺ + 2 H₂O", "free_energy_at_25_C_kJ_per_mol": {"ωB97M-V": 15.9, "PBE0-D3(BJ)": 20.1, "r²SCAN-D4": 12.3, "LC-ωPBE-D3(BJ)": 24.6, "CCSD(T)": 22.2, "ωB97M-V in C-PCM": 23.9}, "energy_without_thermal_terms_by_ωB97M-V_kJ_per_mol": -54.1, "centre": "Si2", "centre's_charge": 1.84, "centre's_neighbours": [{"atoms": "Si2–Cl6", "group": "Cl, which leaves", "length_ang": 2.427, "bond_order": 0.45, "charge": -0.61, "hydrogen_bonds_accepted": 0}, {"atoms": "Si2–O1", "group": "OH", "length_ang": 1.651, "bond_order": 0.75, "charge": -0.9, "hydrogen_bonds_accepted": 0, "angle_from_the_leaving_atom": 86}, {"atoms": "Si2–O3", "group": "OH", "length_ang": 1.673, "bond_order": 0.69, "charge": -0.86, "hydrogen_bonds_accepted": 1, "angle_from_the_leaving_atom": 86}, {"atoms": "Si2–O4", "group": "O(Si)", "length_ang": 1.652, "bond_order": 0.68, "charge": -1.01, "hydrogen_bonds_accepted": 1, "angle_from_the_leaving_atom": 89}, {"atoms": "Si2–F7", "group": "F", "length_ang": 1.692, "bond_order": 0.5, "charge": -0.62, "hydrogen_bonds_accepted": 1, "angle_from_the_leaving_atom": 176}]}, {"point": "saddle 2", "what": "Between the two ends of its descents, Si2–Cl6 breaks.", "unstable_mode_per_cm": "78i", "that_mode_mostly_changes": ["Si2–Cl6"], "free_energy_at_25_C_kJ_per_mol": {"ωB97M-V": 16.5, "PBE0-D3(BJ)": 21.8, "r²SCAN-D4": 14.0, "LC-ωPBE-D3(BJ)": 27.3, "CCSD(T)": 23.3, "ωB97M-V in C-PCM": 23.1}, "energy_without_thermal_terms_by_ωB97M-V_kJ_per_mol": -52.3, "centre": "Si2", "centre's_charge": 1.89, "centre's_neighbours": [{"atoms": "Si2–Cl6", "group": "Cl, which leaves", "length_ang": 2.601, "bond_order": 0.34, "charge": -0.69, "hydrogen_bonds_accepted": 0}, {"atoms": "Si2–O1", "group": "OH", "length_ang": 1.662, "bond_order": 0.7, "charge": -0.86, "hydrogen_bonds_accepted": 1, "angle_from_the_leaving_atom": 82}, {"atoms": "Si2–O3", "group": "OH", "length_ang": 1.64, "bond_order": 0.76, "charge": -0.9, "hydrogen_bonds_accepted": 0, "angle_from_the_leaving_atom": 84}, {"atoms": "Si2–O4", "group": "O(Si)", "length_ang": 1.64, "bond_order": 0.7, "charge": -1.01, "hydrogen_bonds_accepted": 1, "angle_from_the_leaving_atom": 86}, {"atoms": "Si2–F7", "group": "F", "length_ang": 1.666, "bond_order": 0.53, "charge": -0.61, "hydrogen_bonds_accepted": 1, "angle_from_the_leaving_atom": 175}]}, {"point": "the products' complex", "molecules": "Si₂H₅O₃F + Cl⁻ + H₃O⁺ + 2 H₂O", "free_energy_at_25_C_kJ_per_mol": {"ωB97M-V": -29.6, "PBE0-D3(BJ)": -31.5, "r²SCAN-D4": -37.6, "LC-ωPBE-D3(BJ)": -23.2, "CCSD(T)": -26.8, "ωB97M-V in C-PCM": -24.0}, "energy_without_thermal_terms_by_ωB97M-V_kJ_per_mol": -94.0, "centre": "Si2", "centre's_charge": 2.0, "centre's_neighbours": [{"atoms": "Si2–Cl6", "group": "Cl, which leaves", "length_ang": 3.927, "bond_order": 0, "charge": -0.73, "hydrogen_bonds_accepted": 2}, {"atoms": "Si2–O1", "group": "OH", "length_ang": 1.615, "bond_order": 0.8, "charge": -0.93, "hydrogen_bonds_accepted": 0}, {"atoms": "Si2–O3", "group": "OH", "length_ang": 1.617, "bond_order": 0.79, "charge": -0.93, "hydrogen_bonds_accepted": 0}, {"atoms": "Si2–O4", "group": "O(Si)", "length_ang": 1.631, "bond_order": 0.71, "charge": -1.02, "hydrogen_bonds_accepted": 1}, {"atoms": "Si2–F7", "group": "F", "length_ang": 1.607, "bond_order": 0.62, "charge": -0.58, "hydrogen_bonds_accepted": 0}]}], "barrier": {"at_25_C_kJ_per_mol": {"ωB97M-V": 43.1, "PBE0-D3(BJ)": 45.7, "r²SCAN-D4": 38.4, "LC-ωPBE-D3(BJ)": 45.2, "CCSD(T)": 54.0, "ωB97M-V in C-PCM": 47.7}, "range_over_the_methods_kJ_per_mol": 15.6, "that_range_as_percent_of_ωB97M-V's_barrier": 36, "by_ωB97M-V_it_runs": "from the separate reactants to saddle 1", "its_parts_by_ωB97M-V_kJ_per_mol": {"energy_in_a_vacuum": -0.4, "the_continuum": -14.8, "zero_point_energy": 5.2, "thermal_enthalpy": -1.5, "minus_T_times_entropy": 54.5}, "the_same_rise_by_the_structures'_B3LYP-D4_kJ_per_mol": 48.8}, "rates": [{"celsius": 25, "barrier_by_ωB97M-V_kJ_per_mol": 43.1, "log10_of_the_rate_per_second_with_1_mol_per_L_of_etchant": {"ωB97M-V": 5.3, "PBE0-D3(BJ)": 4.8, "r²SCAN-D4": 6.1, "LC-ωPBE-D3(BJ)": 4.9, "CCSD(T)": 3.3, "ωB97M-V in C-PCM": 4.4}, "log10_of_the_dilute_rate_constant_from_the_separate_reactants_by_ωB97M-V_L_per_mol_s": 5.3}, {"celsius": 80, "barrier_by_ωB97M-V_kJ_per_mol": 53.6, "log10_of_the_rate_per_second_with_1_mol_per_L_of_etchant": {"ωB97M-V": 4.9, "PBE0-D3(BJ)": 4.6, "r²SCAN-D4": 5.6, "LC-ωPBE-D3(BJ)": 4.6, "CCSD(T)": 3.3, "ωB97M-V in C-PCM": 4.3}}], "another_path": {"mechanism": "direct: no adduct of the new group was found to lie on the path", "points": ["the reactants' complex", {"point": "saddle 3", "what": "Between the two ends of its descents, Si2–F7 forms, Si2–Cl6 breaks, H17 moves from O9 to O8 and H19 moves from F7 to O9.", "unstable_mode_per_cm": "259i", "that_mode_mostly_changes": ["F7–H19", "Si2–F7", "O9–H19"], "free_energy_at_25_C_kJ_per_mol": {"ωB97M-V": 47.1, "PBE0-D3(BJ)": 49.7, "r²SCAN-D4": 42.4, "LC-ωPBE-D3(BJ)": 49.6, "CCSD(T)": 57.7, "ωB97M-V in C-PCM": 50.5}, "energy_without_thermal_terms_by_ωB97M-V_kJ_per_mol": -8.6, "centre": "Si2", "centre's_charge": 1.78, "centre's_neighbours": [{"atoms": "Si2–Cl6", "group": "Cl, which leaves", "length_ang": 2.143, "bond_order": 0.73, "charge": -0.44, "hydrogen_bonds_accepted": 0}, {"atoms": "Si2–O1", "group": "OH", "length_ang": 1.646, "bond_order": 0.73, "charge": -0.88, "hydrogen_bonds_accepted": 1, "angle_from_the_leaving_atom": 97}, {"atoms": "Si2–O3", "group": "OH", "length_ang": 1.634, "bond_order": 0.76, "charge": -0.9, "hydrogen_bonds_accepted": 0, "angle_from_the_leaving_atom": 102}, {"atoms": "Si2–O4", "group": "O(Si)", "length_ang": 1.618, "bond_order": 0.73, "charge": -1.01, "hydrogen_bonds_accepted": 0, "angle_from_the_leaving_atom": 101}, {"atoms": "Si2–F7", "group": "F", "length_ang": 2.267, "bond_order": 0.18, "charge": -0.59, "hydrogen_bonds_accepted": 1, "angle_from_the_leaving_atom": 176}], "other_changing_bonds": [{"atoms": "F7–H19", "length_ang": 1.17, "bond_order": 0.38}, {"atoms": "O8–H17", "length_ang": 1.558, "bond_order": 0.18}, {"atoms": "O9–H17", "length_ang": 1.023, "bond_order": 0.66}, {"atoms": "O9–H19", "length_ang": 1.178, "bond_order": 0.45}]}, "the products' complex"], "barrier_at_25_C_kJ_per_mol": {"ωB97M-V": 47.1, "PBE0-D3(BJ)": 49.7, "r²SCAN-D4": 42.4, "LC-ωPBE-D3(BJ)": 49.6, "CCSD(T)": 57.7, "ωB97M-V in C-PCM": 50.5}}, "net_reaction": {"about": "That bond's reaction with the neutral reagent, between separate molecules in the continuum with no explicit water, each at 1 mol/L but for water, which is pure. Against eight measured equilibria, ωB97M-V's net reactions are 28 kJ/mol (109%) too favourable for the four in which HF replaces a borate's OH, and 6 (47%) off on average for the rest. Against the NBS tables (Wagman et al., J. Phys. Chem. Ref. Data 11, Suppl. 2, 1982), ωB97M-V in SMD hydrates a lone HF 14 kJ/mol (43%) too weakly, and a water 4 kJ/mol (16%) too strongly, which by itself makes the side with HF too high.", "smiles": "F + O[Si](O)(Cl)O[SiH3] >> Cl + O[Si](O)(F)O[SiH3]", "free_energy_at_25_C_kJ_per_mol": {"ωB97M-V": -44.6, "PBE0-D3(BJ)": -38.0, "r²SCAN-D4": -46.5, "LC-ωPBE-D3(BJ)": -41.2, "CCSD(T)": -45.8, "ωB97M-V in C-PCM": -48.1}, "energy_without_thermal_terms_by_ωB97M-V_kJ_per_mol": -38.5}, "other_saddles_or_held_points": {"about": "These are the structures' own B3LYP-D4 energies, with no thermal terms, above the reactants' complex. None is on the paths above.", "list": [{"between": ["the products' complex", "an adduct"], "is_a_saddle": true, "energy_kJ_per_mol": 10.1, "changing_bonds_ang": ["Si–Cl 2.67", "O–H 1.06", "O–H 1.43"]}]}, "starts_in_the_search": 9216, "series": ["Si–Cl, with OH or OSiH₃ on the centre, in which what changes is the number of OSiH₃ groups on the centre", "Si(OSiH₃)(OH)₂–Cl with each etchant"], "structures_ang": {"the separate cluster": ["O -0.398 1.892 -1.157", "Si 0.564 0.752 -0.519", "O 1.664 0.321 -1.635", "Cl 1.550 1.488 1.151", "O -0.366 -0.469 -0.054", "Si -1.171 -1.394 1.054", "H -0.012 2.698 -1.533", "H 2.376 -0.298 -1.409", "H -0.539 -1.226 2.383", "H -1.083 -2.805 0.616", "H -2.585 -0.959 1.102"], "the reactants' complex": ["O 1.124 0.322 1.324", "Si -0.424 -0.128 1.178", "O -0.937 -0.200 -0.363", "O -1.324 0.878 2.056", "Si -1.802 1.523 3.499", "Cl -0.700 -2.044 1.924", "F 2.912 -0.876 -0.192", "O -0.281 -2.465 -1.903", "O 1.853 -0.884 -2.307", "O 0.292 1.382 -2.162", "H 0.696 2.193 -1.811", "H -0.546 0.442 -1.016", "H -2.993 2.362 3.242", "H -2.137 0.429 4.440", "H -0.705 2.349 4.056", "H -0.866 -2.593 -2.667", "H 1.110 -1.548 -2.248", "H -0.710 -1.766 -1.364", "H 2.445 -0.892 -1.171", "H 1.388 -0.014 -2.364", "H -0.218 1.663 -2.939", "H 1.823 -0.133 0.787"], "saddle 1": ["O 0.978 -0.621 1.806", "Si -0.295 0.427 1.817", "O -0.306 1.681 2.866", "O -1.045 0.638 0.395", "Si -2.351 0.190 -0.509", "Cl -1.674 -0.836 2.836", "F 1.271 1.731 0.854", "O 0.610 -0.807 -2.221", "O 1.308 1.533 -1.503", "O 0.673 -2.586 -0.182", "H 1.796 -0.214 1.474", "H 0.281 2.408 2.602", "H -2.244 0.884 -1.810", "H -2.358 -1.277 -0.713", "H -3.600 0.600 0.175", "H 0.639 -1.483 -1.491", "H 1.054 0.569 -1.784", "H 1.180 -1.157 -2.924", "H 1.298 1.627 -0.391", "H 2.209 1.705 -1.824", "H -0.192 -3.012 -0.073", "H 0.767 -2.002 0.601"], "intermediate 1": ["O 0.264 -2.175 -2.050", "Si 0.298 -0.794 -1.147", "O -0.321 0.667 -1.679", "O 1.194 -0.742 0.240", "Si 2.733 -1.151 0.712", "Cl 2.286 -0.226 -2.419", "F -1.147 -1.136 -0.336", "O 0.056 1.315 1.941", "O -1.579 2.082 0.128", "O -3.409 0.311 0.386", "H -0.492 -2.748 -1.840", "H -2.397 1.481 0.292", "H 2.632 -1.483 2.154", "H 3.218 -2.333 -0.033", "H 3.660 -0.010 0.548", "H 0.472 0.573 1.453", "H 0.782 1.928 2.142", "H -0.943 1.893 0.915", "H -2.773 -0.407 0.192", "H -1.114 1.639 -0.656", "H 0.295 1.170 -2.237", "H -3.714 0.147 1.293"], "saddle 2": ["O 0.283 -1.007 1.529", "Si -0.713 0.280 1.192", "O -1.433 1.158 2.376", "O -1.352 0.320 -0.318", "Si -2.859 0.311 -1.023", "Cl -2.562 -1.462 1.753", "F 0.558 1.316 0.894", "O 3.304 0.863 0.333", "O 0.626 -0.774 -2.152", "O 2.213 -1.378 -0.232", "H -0.218 -1.806 1.771", "H -0.999 2.008 2.555", "H -3.866 0.919 -0.128", "H -2.723 1.138 -2.246", "H -3.249 -1.060 -1.413", "H 2.765 -0.524 -0.065", "H 3.659 1.363 -0.420", "H 2.459 1.298 0.557", "H -0.061 -0.306 -1.632", "H 0.982 -0.107 -2.761", "H 1.527 -1.365 0.508", "H 1.657 -1.183 -1.079"], "the products' complex": ["O -2.011 0.636 0.105", "Si -0.773 1.397 0.808", "O -0.254 0.722 2.182", "O 0.442 1.608 -0.259", "Si 1.997 2.217 -0.306", "Cl 2.082 -1.151 1.691", "F -1.327 2.856 1.192", "O -2.091 -2.071 0.434", "O 0.357 -2.198 -0.482", "O 0.330 -0.407 -2.286", "H -2.103 -0.342 0.217", "H 0.519 0.095 2.120", "H 2.842 1.242 -1.025", "H 1.960 3.500 -1.043", "H 2.486 2.436 1.073", "H 0.971 -1.853 0.257", "H -2.214 -2.355 1.356", "H -2.746 -2.569 -0.083", "H -0.582 -2.220 -0.104", "H 0.352 -1.492 -1.243", "H -0.462 -0.463 -2.845", "H 0.222 0.411 -1.760"], "saddle 3": ["O 1.022 -0.549 1.776", "Si -0.264 0.478 1.768", "O -0.248 1.759 2.783", "O -1.007 0.699 0.348", "Si -2.293 0.248 -0.584", "Cl -1.643 -0.834 2.752", "F 1.306 1.773 0.771", "O 0.658 -0.833 -2.264", "O 1.337 1.556 -1.567", "O 0.754 -2.566 -0.173", "H 1.844 -0.136 1.460", "H -0.790 1.682 3.583", "H -2.160 0.943 -1.882", "H -2.291 -1.219 -0.786", "H -3.555 0.656 0.077", "H 0.697 -1.491 -1.519", "H 1.101 0.599 -1.839", "H 1.231 -1.193 -2.958", "H 1.329 1.663 -0.394", "H 2.233 1.734 -1.899", "H -0.100 -3.008 -0.049", "H 0.838 -1.961 0.596"]}, "run_times": ["search by a learned potential (OrbMol-v2) plus a model of solvation, 5 runs (11 to 22 atoms): 97 to 1,024 s each on 16 vCPUs (AMD EPYC, Intel Xeon).", "convergence of saddles, with the descents to their ends, by B3LYP-D4 in C-PCM water, in PySCF, 6 runs (22 atoms): 71 to 778 s each on 8 vCPUs (AMD EPYC, Intel Xeon).", "relaxation of the lowest candidates by B3LYP-D4 in C-PCM water, in PySCF, 4 runs (22 atoms): 206 to 441 s each on 8 vCPUs (AMD EPYC, Intel Xeon).", "vibrations by B3LYP-D4 in C-PCM water, in PySCF, 7 runs (22 atoms): 455 to 578 s each on 16 vCPUs (AMD EPYC, Intel Xeon).", "def2-TZVPD single points in PySCF, in four functionals in SMD water, and in ωB97M-V also in C-PCM and a vacuum, 15 runs (2 to 22 atoms): 9 to 716 s each on 4 vCPUs (AMD EPYC, Intel Xeon).", "relaxation of the lowest candidates by B3LYP-D4 in C-PCM water, in PySCF, 9 runs (2 to 11 atoms): 12 to 278 s each on 4 vCPUs (AMD EPYC, Intel Xeon).", "vibrations by B3LYP-D4 in C-PCM water, in PySCF, 6 runs (2 to 11 atoms): 7 to 267 s each on 4 vCPUs (AMD EPYC, Intel Xeon).", "search by a learned potential (OrbMol-v2) plus a model of solvation, 2 runs (2 atoms): 9 to 11 s each on 4 vCPUs (AMD EPYC)."]}